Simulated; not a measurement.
{"formula": "Ge7Si25", "space_group": "P1", "property": "surface energy and band edges", "of": {"face": "(0 0 1)", "terminations": ["Ge2Si2, with 4 Si at 1.38 Å beneath it as cut", "GeSi3, with Ge2Si2 at 1.39 Å, GeSi3 at 2.77 Å and GeSi3 at 4.15 Å beneath it as cut"]}, "method": {"name": "r²SCAN on a slab, with HSE06 for the band edges that are marked so", "program": "dft", "known_error": "In our tests on ten faces, ionisation energies were on average 0.4 eV off in HSE06 and 0.8 in r²SCAN, and up to 1.1 and 1.7 too low (MgO), and seven faces' affinities 0.3 and 0.4 eV off on average, and up to 0.9 and 1.2; the surface energy is untested."}, "notes": ["The band edges are the crystal's own, and leave out the face's states in the gap, which either side may hold.", "The cut breaks 10.0 Ge–Si (2.39 to 2.40 Å) and 3.3 Si–Si (2.35 to 2.36 Å) bonds per nm², for the two new faces together.", "The slab's two sides differ, so its energy and stress are their means, and any pair of numbers is in the order of the terminations.", "The slab is bare and stoichiometric. A learned potential (PET-OMat) chose its cut and starting positions, from which r²SCAN relaxed it, with its middle held. A reconstruction may have been missed."], "caution": "Some of these results are doubtful; see the notes after them.", "structure": {"cell": {"a": 7.762, "b": 8.677, "c": 11.642, "alpha": 107.35, "beta": 90.01, "gamma": 116.57}, "sites": [["Ge", "1a", 0, 0, 0], ["Ge", "1a", 0.0375, 0.5658, 0.1286], ["Ge", "1a", 0.309, 0.1231, 0.747], ["Ge", "1a", 0.4374, 0.3738, 0.2505], ["Ge", "1a", 0.5945, 0.1821, 0.875], ["Ge", "1a", 0.6874, 0.8759, 0.2529], ["Ge", "1a", 0.7506, 0.5036, 0], ["Si", "1a", 0.0639, 0.6243, 0.7502], ["Si", "1a", 0.0932, 0.19, 0.8745], ["Si", "1a", 0.1254, 0.2509, 0.5012], ["Si", "1a", 0.1536, 0.8068, 0.6235], ["Si", "1a", 0.1919, 0.8805, 0.2548], ["Si", "1a", 0.2166, 0.4372, 0.377], ["Si", "1a", 0.2522, 0.4998, 0.9981], ["Si", "1a", 0.2821, 0.0585, 0.1259], ["Si", "1a", 0.3451, 0.687, 0.8748], ["Si", "1a", 0.3745, 0.7493, 0.5008], ["Si", "1a", 0.4083, 0.3161, 0.6234], ["Si", "1a", 0.4684, 0.9411, 0.38], ["Si", "1a", 0.499, 0.9956, 0.0025], ["Si", "1a", 0.5281, 0.5622, 0.1241], ["Si", "1a", 0.5626, 0.6259, 0.7488], ["Si", "1a", 0.6278, 0.2527, 0.5021], ["Si", "1a", 0.657, 0.8115, 0.6237], ["Si", "1a", 0.7219, 0.4376, 0.3766], ["Si", "1a", 0.7805, 0.0645, 0.1269], ["Si", "1a", 0.815, 0.1227, 0.7478], ["Si", "1a", 0.8432, 0.6866, 0.8707], ["Si", "1a", 0.8755, 0.748, 0.5001], ["Si", "1a", 0.9077, 0.3129, 0.6261], ["Si", "1a", 0.9374, 0.3735, 0.2525], ["Si", "1a", 0.9726, 0.9389, 0.3784]], "relaxed_in": "r²SCAN", "starting_structure": "a calculated one from the Open Quantum Materials Database", "slab": {"atoms": 64, "thickness_A": 21.9, "surface_cell": {"a": 7.76, "b": 8.68, "gamma": 63.4}}}, "values": {"mean_surface_energy_J_per_m2": 1.33, "ionisation_energy_eV": [4.87, 4.95], "electron_affinity_eV": [4.14, 4.22], "ionisation_energy_hse06_eV": [5.05, 5.16], "electron_affinity_hse06_eV": [3.97, 4.08], "empty_surface_states_below_conduction_bottom_eV": 0.78, "mean_tensile_surface_stress_averaged_over_directions_N_per_m": 1.2, "outer_atoms_move_out_from_slab_middle_A": [{"Ge": 0.22, "Si": -0.6}, {"Si": {"least": -0.62, "greatest": 0.09}, "Ge": 0.28}]}, "ground_state": {"method": "r²SCAN", "program": "dft", "energy_above_hull_meV_per_atom": 6, "magnetic_order": "none"}, "notes_on_the_results": {"notes": ["Relaxing forms new Si–Si bonds of 2.36 Å in place of severed ones.", "It moves Si atoms by up to 1.2 Å, so the values are of a face that has rearranged, and may no longer end as it was cut.", "The slab has a gap of at most 0.2 eV, because its faces have states of their own or charge passes between them. Moments or a larger reconstruction could widen the gap and lower the energy.", "Another cut of this face gives 1.35 J/m², as the mean of its two sides.", "The remaining notes are on the crystal's structure and ground state.", "At its size, the gap in r²SCAN is typically 20 to 40% too narrow, by our tests, and can be under half the real one."]}, "run_times": {"this_property": ["The learned potential PET-OMat, first guess at the structure, which DFT may not use (32 atoms): 11 s on 4 vCPUs (AMD EPYC).", "The learned potential PET-OMat, screening and relaxations of candidate slabs, 4 runs: from 98 s (at most 128 atoms, 1 face) to 8.3 min (at most 128 atoms, 18 faces) on 16 vCPUs, summing to 15 min.", "r²SCAN single point, 26 runs: from 10 s (32 atoms, 6 k-points, cell with vacuum) to 7.0 min (192 atoms, 16 k-points, cell with vacuum) on 16 vCPUs (AMD EPYC), summing to 56 min.", "r²SCAN relaxation in a fixed cell, 10 runs (cell with vacuum): from 23 s (32 atoms, 9 k-points, 6 steps) to 18 min (192 atoms, 10 k-points, 14 steps) on 16 vCPUs (AMD EPYC), summing to 43 min.", "r²SCAN single point with band energies, 4 runs: from 20 s (32 atoms, 24 k-points, bands at 1 k-point) to 77 s (64 atoms, 16 k-points, bands at 20 k-points, cell with vacuum) on 16 vCPUs (AMD EPYC), summing to 3.2 min.", "HSE06 single point with band energies (32 atoms, 18 k-points, bands at 6 k-points): 47 s on 32 vCPUs (AMD EPYC).", "HSE06 single point, 4 runs (cell with vacuum): from 63 s (32 atoms, 6 k-points) to 12 min (128 atoms, 4 k-points) on 16 vCPUs (AMD EPYC), summing to 22 min.", "Together these used 37 vCPU-hours.", "These runs were for 4 cuts of its faces together."]}}